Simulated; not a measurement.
{"step": "Si–H + HCl → Si–Cl + H₂", "site": "a dangling bond on Si, backed by three O", "place": "4.3 Å into the amorphous SiO₂ from interface 2, strained Si₀.₇₅Ge₀.₂₅(110) under SiO₂", "stack": "SiO₂ on strained Si₀.₇₅Ge₀.₂₅(110)", "series": ["a molecule that takes the H off one passivated site (at H127, a dangling bond on Si, backed by three O) in a stack of SiO₂ on strained Si₀.₇₅Ge₀.₂₅(110), by the molecule", "the step X–H + HCl → X–Cl + H₂ (X is the site's own atom), at the dangling bonds in a stack of SiO₂ on strained Si₀.₇₅Ge₀.₂₅(110)", "X–H + HCl → X–Cl + H₂ (X is the site's own atom), at the dangling bond that H127 leaves in a stack of SiO₂ on Si(110), and in stacks of the same bonding, by the channel's share of Ge"], "model": "The clean cell has 231 atoms and is 10.9 × 11.5 Å in the plane. It repeats 19 Å of Si₀.₇₅Ge₀.₂₅ and 12 Å of amorphous SiO₂, with no vacuum. In the plane the Si₀.₇₅Ge₀.₂₅ has r²SCAN's lattice constant of Si (a = 5.444 Å). The alloy has its share of Ge in each plane, at random, but its atoms that bond to the film's anions are all Si, and so are those that bear H. Its band edges are those of a 16-atom cell, which in r²SCAN lay within 0.06 eV (about 10% of the gap) of the mean of six random 64-atom ones. The film is one small, fully bonded network of about 2.3 g/cm³, which stands in for the glass. The channel's atoms with one, two and three bonds to O number 10, 1 and 0 at interface 1, and 10, 0 and 0 at interface 2. The cell has the bonds of a model of SiO₂ on Si(110). That is one of 48 networks that were annealed by switching bonds under a model of springs, with six H atoms on chosen sorts of site. The learned potential PET-MAD relaxed the lowest, and r²SCAN chose among eight for a low energy, a clean gap, a small field in the channel and a usual density. The cell was aged until 47 anneals and pushes with PET-MAD proposed nothing that r²SCAN put 0.01 eV lower. r²SCAN then relaxed its atoms and its period. A real interface has many local structures, and this is only one.", "method": "Plane-wave PAW DFT in our DFT code, with waves that fade out about a cutoff of 510 eV and end at 561, the one k-point (¼, ¼, ¼) and 0.01 eV of Gaussian smearing. A model of springs sketched routes for this step, with its possible partners and the sides from which they meet. A learned potential followed those, and proposed 3 routes. The meta-GGA r²SCAN took a single point at each one's top, and relaxed the ends of the lowest 2, with all atoms free in a fixed lattice. It ran a climbing-image nudged elastic band of five inner images on 1 of them. The screened hybrid HSE06 then relaxed that route's ends and band again. The values in the double range-separated hybrid HISS are single points on HSE06's structures. The values in r²SCAN+rVV10 and the GGA RPBE are single points on r²SCAN's structures. The periodic images of each stage's fitted dipole are removed by this study's own model of layered dielectrics. Every functional's start, top and end were solved with a search for lower electronic states. This is one step at one site of one model, and another mechanism can be lower. The energies have no vibrations, tunnelling or temperature.", "known_errors": "Against 10 measured activation energies of H₂'s reaction with dangling bonds and of the H's loss, with zero-point terms, HSE06 was 0.35 eV off on average (16% of their size). That missed our marks, but beat predicting no change between like cases. The others' mean misses were: HISS 0.36 eV (17%), r²SCAN 0.39 eV (18%). At the Si and Ge of a channel, its barriers counted from H₂ in the gas were on average 0.33 eV too low (21%), and its energies to free an H atom 0.48 eV too high (18%). Some of the measured barriers count from H₂ dissolved in the oxide, which could move that first error by 0.1 eV (6%) either way. Those are all in Si, SiGe, SiC or SiO₂, and no other material's, passivant's or step's energy was checked. In 162 cases drawn at random, a wider search from another seed found a top over 0.1 eV lower in r²SCAN for 11, by up to 1.05 eV (65% of its barrier). In 124 cases, VASP's r²SCAN barrier on the same structures differed by 0.01 eV on average (0.9%). A site alone was relaxed once from the clean stack's structure, with no search for lower forms. ", "notes": ["In HSE06 the program warned that an end may lie above its minimum, which would make the barrier from it too low.", "In r²SCAN another route's start, with the reactants placed otherwise, lies 0.53 eV under this one's, so the barrier from there is that much higher."], "conventions": "The reaction energy is the end's less the start's. Each is this route's own local minimum, with the reactants or the products side by side, and their lowest form can lie well under it. Atoms keep their numbers in the clean stack, but for added ones and the site's own H, which follow those, and z runs across the layers. Each near atom is given in one periodic image, so a bond may cross the cell's edge. An IAO charge is an atom's charge in our DFT code's intrinsic atomic orbitals.", "bonds_in_HSE06": {"broken": ["Si126–H232", "Cl233–H234"], "formed": ["Si126–Cl233", "H232–H234"]}, "barrier_eV": {"HSE06": 1.01, "HISS": 1.16, "r²SCAN": 0.99, "r²SCAN+rVV10": 0.99, "RPBE": 0.88}, "reverse_barrier_eV": {"HSE06": 2.54, "HISS": 2.67, "r²SCAN": 2.51, "r²SCAN+rVV10": 2.5, "RPBE": 2.49}, "reaction_energy_eV": {"HSE06": -1.53, "HISS": -1.51, "r²SCAN": -1.52, "r²SCAN+rVV10": -1.5, "RPBE": -1.61}, "eV over the neutral passivated site alone and HCl in the gas": {"start": {"HSE06": 1.28, "HISS": 1.15, "r²SCAN": 0.99, "r²SCAN+rVV10": 0.68, "RPBE": 1.99}, "top": {"HSE06": 2.3, "HISS": 2.31, "r²SCAN": 1.98, "r²SCAN+rVV10": 1.68, "RPBE": 2.87}, "end": {"HSE06": -0.24, "HISS": -0.36, "r²SCAN": -0.53, "r²SCAN+rVV10": -0.82, "RPBE": 0.38}}, "eV over the neutral passivated site alone and H₂ in the gas": {"start": {"HSE06": 1.68, "HISS": 1.63, "r²SCAN": 1.63, "r²SCAN+rVV10": 1.51, "RPBE": 1.99}, "top": {"HSE06": 2.7, "HISS": 2.8, "r²SCAN": 2.62, "r²SCAN+rVV10": 2.51, "RPBE": 2.87}, "end": {"HSE06": 0.16, "HISS": 0.12, "r²SCAN": 0.11, "r²SCAN+rVV10": 0.01, "RPBE": 0.38}}, "reaction_energy_between_the_separated_parts_eV": {"HSE06": -0.4, "HISS": -0.48, "r²SCAN": -0.64, "r²SCAN+rVV10": -0.83, "RPBE": 0.0}, "agreement_of_the_functionals": {"spread_of_the_barrier": "0.28 eV, or 28% of HSE06's barrier", "all_give_the_reaction_energy_one_sign": true}, "paths": {"HSE06": {"distance_along_it_angstrom": [0.0, 1.91, 4.38, 6.7, 8.06, 9.5, 10.52], "uncorrected_energy_eV": [0.0, 1.01, -1.06, -1.44, -1.5, -1.46, -1.53], "lengths_angstrom": {"Si126–H232": [1.46, 1.64, 2.65, 3.16, 3.37, 3.17, 3.66], "Si126–Cl233": [3.26, 2.52, 2.02, 2.01, 2.01, 2.01, 2.01], "H232–H234": [1.75, 0.93, 0.74, 0.74, 0.74, 0.74, 0.74], "Cl233–H234": [1.28, 1.63, 2.38, 3.24, 4.11, 4.26, 3.88]}}, "r²SCAN": {"distance_along_it_angstrom": [0.0, 1.8, 3.14, 4.36, 5.35, 6.38, 7.53], "uncorrected_energy_eV": [0.0, 0.99, -0.51, -1.19, -1.35, -1.46, -1.52], "lengths_angstrom": {"Si126–H232": [1.46, 1.62, 2.28, 2.69, 2.88, 3.24, 3.65], "Si126–Cl233": [3.26, 2.52, 2.06, 2.02, 2.01, 2.01, 2.01], "H232–H234": [1.77, 0.96, 0.74, 0.74, 0.74, 0.74, 0.74], "Cl233–H234": [1.28, 1.59, 2.19, 2.46, 2.75, 3.29, 3.85]}}}, "hydrogen's_vibrations_in_r²SCAN": {"moving_atoms_with_all_others_held": ["H232", "H234"], "harmonic_modes_per_cm": {"start": [312, 444, 801, 977, 2278, 2877], "top": ["581i", 512, 991, 1213, 1616, 2095], "end": [252, 290, 320, 409, 411, 4421]}, "zero_point_energy_to_add_eV": {"barrier": {"H": -0.078, "D": -0.055}, "reverse_barrier": {"H": 0.02, "D": 0.014}, "reaction_energy": {"H": -0.098, "D": -0.07}}}, "rates": {"about": "Estimates as (kT/h) exp(−barrier/kT), with any zero-point term above, and with no entropy or tunnelling. They are for atoms that already lie as at that end, so the supply of a reactant isn't in them. A barrier under 0.15 eV has none, nor has a path with no top between its ends, or an end that is held or that lies over a dip. The isotope ratio is from the harmonic partition functions of the modes above. An error of 0.1 eV is a factor of 18 at 125 °C, and of 6 at 400 °C.", "forward at 125 °C": {"log10_per_second": {"HSE06": 1.1, "HISS": -0.8, "r²SCAN": 1.4, "r²SCAN+rVV10": 1.4, "RPBE": 2.8}, "spread_in_decades": 3.6, "rate_over_that_with_D_for_every_moving_H": 2.5}, "forward at 400 °C": {"log10_per_second": {"HSE06": 6.2, "HISS": 5.0, "r²SCAN": 6.3, "r²SCAN+rVV10": 6.3, "RPBE": 7.1}, "spread_in_decades": 2.1, "rate_over_that_with_D_for_every_moving_H": 2.0}, "reverse at 125 °C": {"log10_per_second": {"HSE06": -19.5, "HISS": -21.1, "r²SCAN": -19.1, "r²SCAN+rVV10": -19.0, "RPBE": -18.9}, "spread_in_decades": 2.2, "rate_over_that_with_D_for_every_moving_H": 1.8}, "reverse at 400 °C": {"log10_per_second": {"HSE06": -6.0, "HISS": -7.0, "r²SCAN": -5.8, "r²SCAN+rVV10": -5.7, "RPBE": -5.6}, "spread_in_decades": 1.4, "rate_over_that_with_D_for_every_moving_H": 1.9}}, "electrons_in_HSE06": {"gap of Si₀.₇₅Ge₀.₂₅, eV": 0.9, "start": {"iao_charges": {"H232": -0.19, "Cl233": -0.16, "H234": 0.21, "Si126": 1.59}, "localised orbitals over the valence edge of Si₀.₇₅Ge₀.₂₅": [{"eV": -3.37, "spin": "both", "filling": 1.0, "largest_shares": {"Cl233": 0.52}}, {"eV": -3.31, "spin": "both", "filling": 1.0, "largest_shares": {"Cl233": 0.62}}]}, "top": {"iao_charges": {"H232": -0.05, "Cl233": -0.4, "H234": 0.17, "Si126": 1.68}, "localised orbitals over the valence edge of Si₀.₇₅Ge₀.₂₅": [{"eV": -2.87, "spin": "both", "filling": 1.0, "largest_shares": {"Cl233": 0.47, "H232": 0.09}}, {"eV": -2.81, "spin": "both", "filling": 1.0, "largest_shares": {"Cl233": 0.46}}]}, "end": {"iao_charges": {"H232": 0.02, "Cl233": -0.27, "H234": -0.02, "Si126": 1.67}}}, "ends_in_HSE06": {"start": [{"atom": "H232", "bonds_angstrom": {"Si126": 1.463}}, {"atom": "Cl233", "bonds_angstrom": {"H234": 1.277}}, {"atom": "H234", "bonds_angstrom": {"Cl233": 1.277}}, {"atom": "Si126", "bonds_angstrom": {"H232": 1.463, "O208": 1.595, "O172": 1.61, "O204": 1.623}, "bond_angles_degrees": [105.3, 106.4, 109.8, 110.4, 111.7, 113.1]}], "end": [{"atom": "H232", "bonds_angstrom": {"H234": 0.742}}, {"atom": "Cl233", "bonds_angstrom": {"Si126": 2.007}}, {"atom": "H234", "bonds_angstrom": {"H232": 0.742}}, {"atom": "Si126", "bonds_angstrom": {"O208": 1.583, "O172": 1.595, "O204": 1.614, "Cl233": 2.007}, "bond_angles_degrees": [105.7, 108.5, 109.6, 109.7, 110.9, 112.4]}]}, "near_atoms_in_HSE06_angstrom": {"start": {"H234": [-0.59, 0.18, -1.05], "H232": [0.42, -0.19, 0.33], "Cl233": [-1.72, -0.24, -1.44], "Si126": [0.36, -1.62, 0.66], "O204": [1.1, -2.5, -0.48], "O172": [1.09, -1.76, 2.09], "O208": [-1.13, -2.15, 0.86], "O164": [1.71, 1.94, 1.15], "O206": [-1.07, 2.59, -1.44], "O194": [0.71, -1.21, -2.7], "O218": [-0.49, 1.98, 2.61], "Si139": [0.79, -2.66, -2.06], "O180": [0.18, 1.22, -3.44], "O162": [-3.2, 1.93, 0.07], "Si132": [1.28, 0.04, -3.51], "O190": [2.6, 0.52, -2.74], "Si141": [-0.38, 2.63, -2.92], "Si143": [2.56, -1.69, 2.68], "O212": [3.45, -0.46, 2.09], "Si147": [-2.4, -3.12, 0.83], "O201": [3.7, 1.71, -0.7], "O215": [-3.59, -2.38, 0.03], "O167": [-4.2, -0.72, -2.01], "Si138": [3.75, 1.54, -2.32], "Si140": [-4.2, -2.25, -1.48], "O199": [3.33, -3.06, 2.29], "O211": [-5.05, 0.45, 1.33], "O223": [-3.37, 1.18, -3.82], "Si156": [-4.49, 0.11, -3.36], "Si152": [5.01, -0.32, 2.49], "H129": [4.84, -3.59, -1.58], "O128": [5.14, -2.68, -1.54]}, "top, those over 0.1 Å from the start": {"H234": [0.0, 0.0, 0.0], "H232": [0.72, -0.05, 0.57], "Cl233": [-1.28, -0.41, -0.92], "O204": [1.13, -2.35, -0.53], "O172": [1.1, -1.62, 2.02], "O208": [-1.03, -2.39, 1.1], "O194": [0.71, -1.26, -2.85], "Si147": [-2.39, -3.21, 0.91], "O215": [-3.48, -2.33, 0.1], "O167": [-4.0, -0.66, -1.99], "Si140": [-4.06, -2.17, -1.41], "H129": [4.78, -2.83, -2.11], "O128": [5.3, -2.68, -1.32]}, "end, those over 0.1 Å from the start": {"H234": [3.42, -0.79, -0.32], "H232": [3.76, -1.38, -0.59], "Cl233": [-0.36, 0.05, -0.15], "Si126": [0.31, -1.69, 0.58], "O172": [1.15, -1.42, 1.91], "O208": [-0.94, -2.56, 1.03], "O206": [-1.12, 2.46, -1.51], "O194": [0.62, -1.3, -2.77], "O180": [0.15, 1.13, -3.49], "O162": [-3.19, 1.81, -0.02], "Si143": [2.55, -1.55, 2.64], "O212": [3.49, -0.31, 2.18], "Si147": [-2.36, -3.26, 0.88], "O215": [-3.35, -2.29, 0.04], "O167": [-3.76, -0.62, -2.02], "Si138": [3.76, 1.43, -2.31], "Si140": [-3.91, -2.14, -1.47], "O199": [3.3, -2.92, 2.24], "O223": [-3.38, 1.21, -3.95], "Si156": [-4.38, 0.1, -3.33], "H129": [5.05, -2.97, -2.26], "O128": [5.43, -2.62, -1.45]}}, "run_times": ["r²SCAN relaxation in our DFT code (231 atoms): 51 s on 16 vCPUs (AMD EPYC).", "r²SCAN single point with a search for lower states in our DFT code, 4 runs (231 to 233 atoms): 155 to 327 s each on 16 vCPUs (AMD EPYC, Intel Xeon, Intel Xeon 6975P-C).", "sketches of the reaction's routes from a model of springs: 4 s on 2 vCPUs (AMD EPYC).", "searches for saddles and their ends with a learned potential, and not DFT (233 atoms): 62 s on one shared H100.", "r²SCAN single point in our DFT code, 3 runs (233 atoms): 46 to 115 s each on 16 vCPUs (AMD EPYC, Intel Xeon).", "r²SCAN relaxation of a reaction's end in our DFT code, 4 runs (233 atoms): 96 to 202 s each on 16 vCPUs (AMD EPYC, Intel Xeon).", "r²SCAN elastic band in our DFT code (233 atoms): 3,229 s on 16 vCPUs (Intel Xeon).", "r²SCAN relaxation of a reaction's end in our DFT code (231 atoms): 14 s on one H100.", "r²SCAN single point with a search for lower states in our DFT code (231 atoms): 12 s on one H100.", "HSE06 relaxation in our DFT code (231 atoms): 279 s on 16 vCPUs (AMD EPYC).", "HSE06 single point with a search for lower states in our DFT code (231 atoms): 31 s on one H200.", "HSE06 relaxation of a reaction's end in our DFT code, 3 runs (231 to 233 atoms): 304 to 1,558 s each on 16 vCPUs (Intel Xeon).", "HSE06 elastic band in our DFT code (233 atoms): 14,472 s on 32 vCPUs (Intel Xeon).", "HSE06 single point with a search for lower states in our DFT code, 3 runs (233 atoms): 34 s each on one H100.", "HSE06 single point with a search for lower states in our DFT code (231 atoms): 573 s on 32 vCPUs (AMD EPYC).", "HISS single point with a search for lower states in our DFT code, 3 runs (233 atoms): 48 to 49 s each on one H100.", "HISS single point with a search for lower states in our DFT code (231 atoms): 48 s on one H200.", "HISS single point with a search for lower states in our DFT code (231 atoms): 588 s on 32 vCPUs (AMD EPYC).", "RPBE single point with a search for lower states in our DFT code, 4 runs (231 to 233 atoms): 82 to 116 s each on 16 vCPUs (AMD EPYC).", "RPBE single point with a search for lower states in our DFT code (231 atoms): 10 s on one H100.", "r²SCAN+rVV10 single point with a search for lower states in our DFT code, 4 runs (231 to 233 atoms): 106 to 367 s each on 16 vCPUs (AMD EPYC, Intel Xeon).", "r²SCAN+rVV10 single point with a search for lower states in our DFT code (231 atoms): 12 s on one H100.", "r²SCAN displacements of hydrogen in our DFT code, 3 runs (233 atoms): 318 to 362 s each on 16 vCPUs (AMD EPYC)."]}